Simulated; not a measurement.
{"formula": "(NH4)6Sb4(SO4)3F12", "space_group": "P3", "property": "the electronic and static permittivities, Born charges and optical vibrations at Γ", "method": {"name": "the dielectric response, starting from the crystal as relaxed in PBE+D3", "program": "our DFT code", "run_in": "PBE+D3", "as_run": ["Our DFT code calculated the response to a field and the vibrations at Γ by perturbation theory in PBE+D3, for the relaxed crystal."], "by_quantity": ["birefringence: PBE+D3, of the electrons alone, at long wavelengths; in size", "refractive index: PBE+D3, of the electrons alone, at long wavelengths"], "in_general": "Perturbation theory gives the electronic permittivity and, except in most magnets, the Born charges. Where it can't take the ground state's functional, another stands in. Harmonic vibrations give the ions' part. Against measurements, r²SCAN's electronic permittivity was typically 5% off (HSE06's 2%), at worst 31% high or 66% low, and the top frequency 3%. Across 120 crystals, r²SCAN's static permittivity was typically 4% off below 20, and 21% above. Our DFT code gives the electrons' response and force constants. A repeat uses VASP. Our own scripts take slopes where runs give only forces or Berry phases, impose symmetry and sum rules, find the modes, and apply Gonze and Lee's formulas."}, "notes": ["Our DFT code calculated the response to a field and the vibrations at Γ by perturbation theory in PBE+D3, for the relaxed crystal."], "structure": {"cell": {"a": 17.162, "c": 7.536}, "sites": [["N", "3d", 0.0287, 0.2788, 0], ["N", "3d", 0.06, 0.4832, 0.6778], ["N", "3d", 0.1216, 0.7392, 0.4563], ["N", "3d", 0.265, 0.2313, 0.789], ["N", "3d", 0.3898, 0.1148, 0.3562], ["N", "3d", 0.4523, 0.3906, 0.1499], ["H", "3d", 0.0049, 0.5629, 0.1602], ["H", "3d", 0.0402, 0.2551, 0.1173], ["H", "3d", 0.0258, 0.7933, 0.7606], ["H", "3d", 0.0576, 0.2627, 0.8952], ["H", "3d", 0.0572, 0.4804, 0.5393], ["H", "3d", 0.0771, 0.6724, 0.481], ["H", "3d", 0.07, 0.5439, 0.726], ["H", "3d", 0.0581, 0.3484, 0.0097], ["H", "3d", 0.1118, 0.4734, 0.7185], ["H", "3d", 0.0847, 0.7724, 0.4484], ["H", "3d", 0.1534, 0.7469, 0.3363], ["H", "3d", 0.1683, 0.7661, 0.558], ["H", "3d", 0.2576, 0.1709, 0.7453], ["H", "3d", 0.2755, 0.2373, 0.9257], ["H", "3d", 0.2891, 0.0394, 0.9783], ["H", "3d", 0.3192, 0.2829, 0.7218], ["H", "3d", 0.3325, 0.1139, 0.31], ["H", "3d", 0.3913, 0.0579, 0.3151], ["H", "3d", 0.3934, 0.3298, 0.1696], ["H", "3d", 0.3899, 0.1165, 0.4931], ["H", "3d", 0.4467, 0.1708, 0.3103], ["H", "3d", 0.4312, 0.0002, 0.7244], ["H", "3d", 0.4995, 0.4002, 0.2462], ["H", "3d", 0.4783, 0.393, 0.025], ["Sb", "1a", 0, 0, -0.0104], ["Sb", "1b", "1/3", "2/3", 0.4749], ["Sb", "1c", "2/3", "1/3", 0.3794], ["Sb", "3d", 0.0187, 0.1553, 0.5157], ["Sb", "3d", 0.2149, 0.7183, 0.9493], ["Sb", "3d", 0.5008, 0.1961, 0.8779], ["S", "3d", 0.1278, 0.5118, 0.2144], ["S", "3d", 0.1959, 0.17, 0.2463], ["S", "3d", 0.4964, 0.3582, 0.6042], ["O", "3d", 0.0111, 0.8172, 0.4328], ["O", "3d", 0.0351, 0.8854, 0.1398], ["O", "3d", 0.048, 0.4476, 0.3183], ["O", "3d", 0.1254, 0.4749, 0.0317], ["O", "3d", 0.1267, 0.5989, 0.1971], ["O", "3d", 0.2073, 0.0884, 0.2569], ["O", "3d", 0.2131, 0.5284, 0.3024], ["O", "3d", 0.2775, 0.2457, 0.1666], ["O", "3d", 0.4127, 0.3602, 0.5659], ["O", "3d", 0.4775, 0.2625, 0.6061], ["O", "3d", 0.5318, 0.3985, 0.7851], ["O", "3d", 0.566, 0.4092, 0.465], ["F", "3d", 0.0615, 0.2676, 0.3801], ["F", "3d", 0.0932, 0.6461, 0.8402], ["F", "3d", 0.1049, 0.0385, 0.8226], ["F", "3d", 0.1033, 0.2354, 0.7098], ["F", "3d", 0.1605, 0.7752, 0.087], ["F", "3d", 0.1936, 0.4313, 0.7507], ["F", "3d", 0.2314, 0.6441, 0.6408], ["F", "3d", 0.2515, 0.0713, 0.6277], ["F", "3d", 0.3886, 0.1879, 0.9727], ["F", "3d", 0.419, 0.0947, 0.721], ["F", "3d", 0.4734, 0.097, 0.0477], ["F", "3d", 0.5603, 0.2745, 0.2159]], "relaxed_in": "PBE+D3", "starting_structure": "one from the Crystallography Open Database (Waskowska and Lis, Acta Crystallographica C (39,1983-), 1988), to which we added H by geometry, and in which we moved one misplaced Sb site"}, "values": {"electronic_permittivity": 2.63, "static_permittivity": 9.8, "refractive_index": 1.622, "birefringence": 0.02, "lowest_optical_vibration_at_Γ_in_cm⁻¹": 27, "highest_vibration_at_Γ_without_the_longitudinal_shift_in_cm⁻¹": 3390, "highest_vibration_at_Γ_with_the_longitudinal_shift_in_cm⁻¹": 3391}, "notes_on_the_results": {"notes": ["Electronic permittivity ε∞, with the ions held: 2.61 in the plane of a and b and 2.67 along c, with a mean of 2.63. Well below the gap and above the vibrations, the mean gives a refractive index of 1.622, and the birefringence is 0.020, with the higher index for a field along c.", "Born charges in e, as means over directions, with their range over an element's sites: N −0.71 to −0.60, H +0.40 to +0.61, Sb +3.49 to +3.74, S +3.53 to +3.56, O −1.67 to −1.57, F −1.24 to −1.03.", "Static permittivity, with the ions free and the cell held: 9.74 in the plane of a and b and 9.78 along c, with a mean of 9.75. Of the 7.12 that the ions add to the mean, 0.35 comes from the vibration at 181 cm⁻¹ (kinetic energy 40% N, 21% F, 20% O and 13% H). The lowest vibration that adds 0.1 or more is at 27 cm⁻¹ (40% Sb, 31% F and 20% O), and adds 0.19. The polar vibrations' mean frequency, weighted by what each adds and taken over inverse squares, is 87 cm⁻¹.", "Optical vibrations at Γ, without the longitudinal shift, run from 27 to 3390 cm⁻¹, and number 546. The lowest one's kinetic energy is 40% Sb, 31% F and 20% O, and the highest one's 92% H. With the field that a long polar wave brings, the highest frequency in any direction is 3391 cm⁻¹."]}, "run_times": {"this_calculation": ["Our DFT code, PBE+D3 DFPT Γ-point phonons, permittivity and Born charges with their ground state (183 atoms, 9 k-points, 16-point k-mesh for the field's response in a reduced basis): 6.7 h on 32 vCPUs (AMD EPYC)."]}}